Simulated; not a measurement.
{"formula": "Ca2SnAs2", "space_group": "P4/mbm", "property": "relaxed structure and formation energy", "method": {"name": "r²SCAN+rVV10", "program": "dft"}, "notes": ["The values with spin–orbit coupling rest on a further run, with no atom moved. All the others leave it out.", "The hull is built from a list of measured and predicted phases of these elements, in the same method. Most of those were relaxed by a learned potential and then loosely by DFT, which in a few left the potential's cell as it was.", "The states at the Fermi level are averaged over about 0.1 eV.", "Our list of phases has no other structure of this formula, so none was compared."], "values": {"formation_energy_eV_per_atom": -0.915, "energy_above_hull_meV_per_atom": 131, "cohesive_energy_eV_per_atom": 3.72, "band_gap_eV": 0.0, "states_at_fermi_level_per_eV_per_atom": 0.6, "unenhanced_sommerfeld_coefficient_mJ_per_K2_per_mol_of_atoms": 1.42, "density_g_per_cm3": 4.77, "volume_Å3_per_atom": 24.27, "magnetic_order": "none", "formation_energy_with_spin_orbit_eV_per_atom": -0.915, "band_gap_with_spin_orbit_eV": 0.0, "states_at_fermi_level_with_spin_orbit_per_eV_per_atom": 0.61, "dimensions_of_bonding": 3, "is_polar": false, "nearest_neighbours_Å": {"Ca–As": 2.91, "Sn–As": 2.92}, "neighbours": {"Ca": "6 As (2 at 2.91 and 4 at 3.13 Å), 1 Ca at 3.27 Å and 4 Sn at 3.58 Å [CaAs₆ trigonal prism]", "Sn": "4 As at 2.92 Å and 8 Ca at 3.58 Å", "As": "6 Ca (2 at 2.91 and 4 at 3.13 Å) and 2 Sn at 2.92 Å"}, "lowest_mixture_of_other_formulas": [{"formula": "CaSnAs", "space_group": "P4/nmm", "share_of_atoms": 0.45, "formation_energy_eV_per_atom": -0.88, "structure_is_from": "Alexandria"}, {"formula": "Ca5Sn2As6", "space_group": "Pbam", "share_of_atoms": 0.325, "formation_energy_eV_per_atom": -1.055, "structure_is_from": "the Materials Project"}, {"formula": "Ca5As4", "space_group": "Cmce", "share_of_atoms": 0.225, "formation_energy_eV_per_atom": -1.366, "structure_is_by_analogy": true}], "energy_above_that_mixture_meV_per_atom": 131}, "structure": {"cell": {"a": 7.77, "c": 4.02}, "sites": [["Ca", "4g", 0.1488, 0.6488, 0], ["Sn", "2b", 0, 0, 0.5], ["As", "4h", 0.3403, 0.8403, 0.5]], "relaxed_in": "r²SCAN+rVV10", "before_relaxation": {"source": "a calculated one from the Alexandria database", "space_group": "P4/mbm", "cell": {"a": 7.772, "c": 4.15}, "sites": [["Ca", "4g", 0.1632, 0.6632, 0], ["Sn", "2b", 0, 0, 0.5], ["As", "4h", 0.3623, 0.8623, 0.5]]}}, "notes_on_the_results": {"notes": ["DFT reaches this structure both by itself and after a learned potential has taken the relaxation's first steps. No distortion of lower symmetry was looked for, except any that an order of spins or orbitals brings, so the crystal may be unstable against one.", "Through its 6 As, Ca shares faces with 3 Ca, edges with 6 Ca and 4 Sn, and corners with 8 Ca (Ca–As–Ca 148°) and 4 Sn. Through its 4 As, Sn shares edges with 8 Ca, and corners with 8 Ca and 4 Sn (Sn–As–Sn 140°).", "The formation energy is relative to fcc Ca, grey Sn and grey As.", "No lower state came from starting with parallel or opposed spins."], "on_the_method": {"known_error": "On compounds with a large volume per atom in our tests, it missed measured formation enthalpies by 0.06 eV per atom and volumes by 1.7% on average. Its competing phases and elements may have used any of our builds. Put on one zero, their energies agreed within 0.13 meV per atom in nine of ten, but about one magnetic run in fifty ended in another state."}}, "run_times": {"relaxation_and_ground_state": ["The learned potential PET-MAD, first guess at the structure, which DFT may not use (10 atoms): 12 s on 4 vCPUs (AMD EPYC).", "r²SCAN+rVV10 single point, 7 runs (10 atoms): from 15 s (160 k-points, light settings) to 35 s (384 k-points) on 4 vCPUs (Intel Xeon), summing to 2.7 min.", "r²SCAN+rVV10 single point, 5 runs (spin-polarised, light settings): from 7 s (10 atoms, 160 k-points) to 11 s (20 atoms, 96 k-points) on 16 vCPUs (AMD EPYC), summing to 47 s.", "r²SCAN+rVV10 relaxation, 5 runs (10 atoms): from 7 s (160 k-points, 5 steps) to 28 s (160 k-points, spin-polarised, 9 steps) on 16 vCPUs, summing to 86 s.", "r²SCAN+rVV10 single point with band energies (10 atoms, 180 k-points, bands at 109 k-points): 10 s on 16 vCPUs (AMD EPYC).", "r²SCAN+rVV10 single point with density of states (10 atoms, 108 k-points, 864-point k-mesh for the density of states): 9 s on 16 vCPUs (AMD EPYC).", "r²SCAN+rVV10+SOC single point with density of states (10 atoms, 108 k-points, 864-point k-mesh for the density of states): 25 s on 16 vCPUs (AMD EPYC).", "Together these used 59 vCPU-minutes."]}}